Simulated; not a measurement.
{"formula": "Ag4Au3Sn2", "space_group": "C2/m", "property": "orbital make-up of the electronic states", "method": {"name": "r²SCAN, with Löwdin's projections of the states", "program": "our DFT code", "known_error": "In our tests on 61 crystals, our DFT code and VASP agreed within 0.05 eV on a centre and 1 point on a share nine times in ten, but another choice of orbitals often changes a share by 10 to 60% of itself, and typically moves a centre by 0.1 eV, or by 0.3 for an early metal's d and 0.7 for a metal's p."}, "notes": ["Our DFT code projects the states on free atoms' orbitals, made orthogonal by Löwdin's method, and our own script averages over energy, so counts and shares are approximate.", "A shell's centre is the mean energy of the middle 80% of its filled states, over all its element's atoms, and its marks are the means around their 10% and 90% points. Its count includes its share of the bonds, so a formally empty shell has one too.", "Energies are from the Fermi level, and states are counted down to −12 eV, or −17 for Sn 5s and Sn 5p. A shell may have gaps between its marks, so its centre is a mean and needn't be a level. Weight in a distant band can pull a mark far out, and the centre too.", "Densities of states are of both spins, and are converged to about 5%, except beside narrow peaks and in dips. Those at the Fermi level are averaged over about 0.1 eV, so beside a steep edge they take in its tail.", "These states are calculated without spin–orbit coupling, which would split Au 5d and Sn 5p."], "caution": "Some of these results are doubtful; see the notes after them.", "structure": {"cell": {"a": 13.008, "b": 4.043, "c": 7.168, "beta": 114.25}, "sites": [["Ag", "4i", 0.2138, 0, 0.3497], ["Ag", "4i", 0.4481, 0, 0.6445], ["Au", "2a", 0, 0, 0], ["Au", "4i", 0.1202, 0, 0.6694], ["Sn", "4i", 0.3445, 0, -0.0145]], "relaxed_in": "r²SCAN", "starting_structure": "a calculated one from the Alexandria database"}, "values": {"filled_shells": {"Ag 4d": {"electrons_per_atom": 9.9, "centre_eV": -4.77, "lower_mark_eV": -6.1, "upper_mark_eV": -3.4}, "Au 5d": {"electrons_per_atom": 9.7, "centre_eV": -4.61, "lower_mark_eV": -6.1, "upper_mark_eV": -3.1}, "Sn 5s": {"electrons_per_atom": 1.7, "centre_eV": -7.18, "lower_mark_eV": -10.2, "upper_mark_eV": -1.5}, "Sn 5p": {"electrons_per_atom": 2.8, "centre_eV": -3.69, "lower_mark_eV": -7.3, "upper_mark_eV": -0.5}}, "states_at_the_fermi_level_per_eV_per_atom": 0.28, "mean_states_per_eV_per_atom_in_ranges_from_the_fermi_level": {"−1.5 to 0 eV": 0.33, "−0.3 to 0 eV": 0.31, "0 to 0.3 eV": 0.26, "0 to 1.5 eV": 0.29}, "shares_at_the_fermi_level_percent": {"Sn 5p": 36, "Au 5d": 9, "Sn 5s": 8, "Ag 4d": 7, "the rest": 41}, "states_at_the_fermi_level_per_eV_per_atom_of_its_element": {"Ag 4d": 0.043, "Au 5d": 0.074, "Sn 5s": 0.098, "Sn 5p": 0.47}}, "ground_state": {"method": "r²SCAN", "program": "our DFT code", "energy_above_hull_meV_per_atom": 81, "magnetic_order": "none"}, "notes_on_the_results": {"notes": ["Within 1.5 eV of the Fermi level the density of states, per eV and atom and averaged over about 0.1 eV, is highest (0.35) at −0.35 eV. Within 1.5 eV of the Fermi level it is lowest (0.26) at +0.30 eV.", "The rest of the states lies in shells that aren't named, such as most elements' outer s, or in no orbital, as between the atoms. At the Fermi level it is so large that the named shells are a poor description. Most metals' empty p shells aren't projected on, so their neighbours' counts and shares take in part of that weight."]}, "run_times": {"this_property": ["Our DFT code, r²SCAN single point with density of states (9 atoms, 486 k-points, 2,890-point k-mesh for the density of states): 98 s on 16 vCPUs (Intel Xeon)."]}}